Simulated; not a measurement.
{"formula": "CsDyZnSe3", "space_group": "Cmcm", "property": "relaxed structure and formation energy", "method": {"name": "r²SCAN+rVV10", "program": "our DFT code", "known_error": "On compounds with a large volume per atom in our tests, it missed measured formation enthalpies by 0.06 eV per atom and volumes by 1.7% on average. Its competing phases and elements may have used any of our builds. Put on one zero, their energies agreed within 0.13 meV per atom in nine of ten, but about one magnetic run in fifty ended in another state."}, "notes": ["A learned potential took the relaxation's first steps, and DFT finished it. No distortion of lower symmetry was looked for, except any that an order of spins or orbitals brings, so the crystal may be unstable against one.", "The hull is built from a list of measured and predicted phases of these elements, in the same method. Most of those were relaxed by a learned potential and then loosely by DFT, which in a few left the potential's cell as it was.", "A label such as Se1 counts that element's sites, in the structure's order.", "The formation energy is relative to bcc Cs, hcp Dy (taken without spin, though weak 5d moments would lower that metal by about 20 meV per atom in r²SCAN with 4f frozen), hcp Zn and trigonal Se.", "Our list of phases has no other structure of this formula, so none was compared.", "Dy is calculated as trivalent, with its 4f electrons held in the core, so their moment and levels are left out. Its PAW file is pslibrary's, regenerated with an added f projector that was set by agreement with VASP.", "Holding 4f in the core leaves false steps in formation energy from one lanthanide to the next. The energy above the hull mostly cancels these steps. A frozen 4f shell overstates the lanthanides' contraction. In our r²SCAN tests against measured cells, insulators' volumes were typically 2% too large with Pr or Nd and 1 to 2% too small with Dy to Tm, against 0.5% too large with Y, La or Lu.", "The gap in r²SCAN+rVV10 is usually too narrow, but the 4f levels that are left out, above all Pr's and Tb's, can really lie inside a wide gap, and make the real one narrower still."], "structure": {"cell": {"a": 4.119, "b": 15.79, "c": 10.877}, "sites": [["Cs", "4c", 0, 0.259, 0.25], ["Dy", "4a", 0, 0, 0], ["Zn", "4c", 0, 0.5407, 0.25], ["Se", "4c", 0, 0.9459, 0.25], ["Se", "8f", 0, 0.3809, 0.5582]], "relaxed_in": "r²SCAN+rVV10", "before_relaxation": {"source": "a measured one from the Crystallography Open Database", "space_group": "Cmcm", "cell": {"a": 4.128, "b": 15.767, "c": 10.91}, "sites": [["Cs", "4c", 0, 0.259, 0.25], ["Dy", "4a", 0, 0, 0], ["Zn", "4c", 0, 0.5399, 0.25], ["Se", "4c", 0, 0.9453, 0.25], ["Se", "8f", 0, 0.3813, 0.5582]]}}, "values": {"formation_energy_eV_per_atom": -1.667, "energy_above_hull_meV_per_atom": 0, "band_gap_eV": 2.52, "gap_is_direct": false, "least_direct_gap_eV": 2.58, "density_g_per_cm3": 5.61, "volume_Å3_per_atom": 29.48, "magnetic_order_without_4f_moments": "none", "dimensions_of_bonding": 3, "is_polar": false, "nearest_neighbours_Å": {"Zn–Se": 2.43, "Dy–Se": 2.85, "Cs–Se": 3.6}, "neighbours": {"Cs": "8 Se (2 at 3.60, 4 at 3.67 and 2 at 3.87 Å)", "Dy": "6 Se (2 at 2.85 and 4 at 2.86 Å) [DySe₆ octahedron]", "Zn": "4 Se (2 at 2.43 and 2 at 2.55 Å) [ZnSe₄ tetrahedron, angles 107 to 119°]", "Se1": "2 Zn at 2.55 Å (108° apart), 2 Dy at 2.85 Å and 2 Cs at 3.60 Å", "Se2": "1 Zn at 2.43 Å, 2 Dy at 2.86 Å and 3 Cs (2 at 3.67 and 1 at 3.87 Å)"}, "shortest_distances_of_other_pairs_Å": {"Dy–Zn": 3.47}, "lowest_mixture_of_other_formulas": [{"formula": "CsDySe2", "space_group": "P6_3/mmc", "share_of_atoms": 0.667, "formation_energy_eV_per_atom": -2.046, "structure_is_by_analogy": true}, {"formula": "ZnSe", "space_group": "F-43m", "share_of_atoms": 0.333, "formation_energy_eV_per_atom": -0.828, "structure_is_from": "the Materials Project"}], "energy_above_that_mixture_meV_per_atom": -27}, "measured": ["Measured at 153 K: a = 4.128 Å, b = 15.767 Å and c = 10.910 Å (Mitchell et al., Inorganic Chemistry, 2002; COD 4317672). The relaxed volume is 0.4% smaller. In the measured cell, the relaxed fractional coordinates put every atom within 0.02 Å of its measured place.", "Measured: density 5.59 g/cm³ (orthorhombic, 153 K, X-ray density).", "Measured: density 5.59 g/cm³ (orthorhombic, 153 K, X-ray density from lattice parameters).", "Measured: volume 29.59 Å³/atom (153 K, diffraction)."], "notes_on_the_results": {"notes": ["Through its 6 Se, Dy shares edges with 2 Dy and 4 Zn, and corners with 2 Dy (Dy–Se–Dy 145°). Through its 4 Se, Zn shares edges with 4 Dy, and corners with 2 Zn (Zn–Se–Zn 108°). That count leaves out Cs.", "The relaxed crystal is itself among the listed phases, one from the Materials Project, and the Materials Project or the COD lists a sample in its space group.", "No moments survive from a start with parallel spins.", "The band gap is indirect, from Γ to the zone-boundary point k = (0, 1, 0). The least direct gap lies at Γ. Here k is in the reciprocal axes of the conventional cell."]}, "run_times": {"relaxation_and_ground_state": ["Our DFT code, r²SCAN+rVV10 single point, 2 runs (12 atoms): 23 s (48 k-points, spin-polarised) and 25 s (120 k-points) on 4 vCPUs (AMD EPYC).", "Our DFT code, r²SCAN+rVV10 relaxation (12 atoms, 48 k-points, 5 steps): 11 s on 16 vCPUs (AMD EPYC).", "Our DFT code, r²SCAN+rVV10 single point with band energies (12 atoms, 48 k-points, bands at 49 k-points): 9 s on 16 vCPUs (AMD EPYC).", "Our DFT code, r²SCAN+rVV10 single point with band energies (12 atoms, 48 k-points, bands at 8 k-points): 9 s on 4 vCPUs (AMD EPYC).", "Together these used 9.1 vCPU-minutes."]}}